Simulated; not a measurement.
{"subject": "Segregation of N as an interstitial to the Σ3 (112)[1-10] symmetric tilt boundary of RhAl (CsCl type)", "series": ["Guests as interstitials at the Σ3 (112)[1-10] symmetric tilt boundary of RhAl (CsCl type), in which the guest changes", "N as an interstitial at the grain boundaries of RhAl (CsCl type), in which the boundary changes"], "method": "Plane-wave PAW r²SCAN, at a cutoff of 510 eV, with no spin–orbit coupling, zero-point energy or entropy. The periodic cell has 192 sites and one guest for every 0.87 nm² of the boundary, 9.9 Å from its images. Its size is fixed, and its second boundary, whose atoms are held, is 14.8 Å away. The learned potential PET-MAD proposed forms at the boundary from 63 starts. r²SCAN relaxed 6 of those forms, mostly the likeliest to be lowest. The perfect crystal, in a cell of 128 sites, was searched likewise. Throughout, the perfect crystal included, the guest is an added atom. It may prefer another sort of site, which isn't compared here. A guest beside a vacancy wasn't tried, and a large one may lie lower there. Relaxations ran to 0.015 eV/Å, looser than the program's default, on 4 k-points with a Gaussian smearing of 0.25 eV. Each energy is a single point on 22 k-points, at a smearing of 0.15 eV, with a search for lower electronic states, extrapolated to no smearing. In those the program solves a few k-points and interpolates to the rest, which isn't its default, and the search's trials take a coarser mesh. The other cells' meshes are about as dense. The other methods are such single points on r²SCAN's lowest structures, scaled to their own volume of RhAl: PBEsol (480 eV, lengths × 0.9977) and RPBE (480 eV, lengths × 1.0142). Neighbours are an element's atoms up to 1.25 times as far as its nearest. A segregation energy is a form's energy less that of the guest's lowest form in the perfect crystal, so a negative one means that the boundary binds it. Whether the guest would dissolve or precipitate isn't tested.", "known_errors": "In our tests on 6 cases in conducting compounds, twice the area moved the lowest segregation energy by 0.03 eV on average (3% of the mean size, and at most 0.05 eV), and the change in the work of separation by 0.02 eV on average (2% of the mean size, and at most 0.03 eV). Harder searches on other potentials found a form over 0.05 eV lower, in the bulk or at the boundary, in 1 of 20 random cases, and on the faces in 1 of 20. The wider cells were of NiAl, RuAl and TiN, the searches were in those, ZrN and TaN, and neither had a silicide or an antisite. An added guest in a conducting compound has many forms. ", "lab_check": "Too few measurements could be compared to pass or fail our segregation energies in conducting compounds. Against the only one, a loosely measured free energy in NiAl, r²SCAN bound the guest too strongly, by 438% of the measured size.", "clean_boundary": {"method": "r²SCAN", "crystal": "CsCl type", "sigma": 3, "disorientation_deg": 60.0, "energy_J_m2": 0.646, "excess_volume_A": 0.18, "work_of_separation_J_m2": 3.93, "roomiest_hole_radius_A": 1.9, "roomiest_hole_radius_in_the_bulk_A": 1.67, "repeat_in_coincidence_cells": 1, "found_by": "A search of 1,212 trials on interatomic potentials, ranked by the learned PET-MAD, varied the grains' slide, the boundary's number of atoms and its repeat, at the crystal's composition. r²SCAN relaxed the lowest candidates, and this is the lowest of those that ended soundly, or the simplest that ties with it."}, "in_the_perfect_crystal": [{"form": "interstitial", "r²SCAN": {"nearest_site_of_the_clean_cell_A": 1.49, "guest_to_neighbours_A": {"Al": [1.78, 1.78], "Rh": [2.2, 2.2, 2.2, 2.2]}, "guest_Voronoi_volume_A3": 8.6, "largest_move_of_the_host_A": 0.29, "guest_Bader_charge_e": -1.81}}, {"form": "interstitial", "r²SCAN": {"nearest_site_of_the_clean_cell_A": 1.49, "guest_to_neighbours_A": {"Rh": [1.96, 1.96], "Al": [1.99, 1.99, 2.0, 2.0]}, "guest_Voronoi_volume_A3": 7.8, "largest_move_of_the_host_A": 0.47, "guest_Bader_charge_e": -2.17, "above_the_lowest_eV": 0.17}}], "at_the_boundary": [{"form": "interstitial, on the plane", "such_places_per_nm2": 9.2, "r²SCAN": {"nearest_site_of_the_clean_cell_A": 1.74, "guest_to_neighbours_A": {"Al": [1.88, 1.92, 1.92], "Rh": [2.07, 2.07]}, "guest_Voronoi_volume_A3": 8.7, "largest_move_of_the_host_A": 0.2, "guest_Bader_charge_e": -2.04, "segregation_energy_eV": -2.07}}, {"form": "interstitial, on the plane", "such_places_per_nm2": 4.6, "r²SCAN": {"nearest_site_of_the_clean_cell_A": 1.62, "guest_to_neighbours_A": {"Al": [1.82, 1.82], "Rh": [2.15, 2.15, 2.32, 2.33]}, "guest_Voronoi_volume_A3": 9.1, "largest_move_of_the_host_A": 0.23, "guest_Bader_charge_e": -1.82, "segregation_energy_eV": -1.24}}, {"form": "interstitial, 1.1 Å from the plane", "such_places_per_nm2": 9.2, "r²SCAN": {"nearest_site_of_the_clean_cell_A": 1.52, "guest_to_neighbours_A": {"Al": [1.8, 1.81], "Rh": [2.09, 2.17, 2.17, 2.36]}, "guest_Voronoi_volume_A3": 8.7, "largest_move_of_the_host_A": 0.28, "guest_Bader_charge_e": -1.77, "segregation_energy_eV": -0.87}}, {"form": "interstitial, 1.6 Å from the plane", "such_places_per_nm2": 18.41, "r²SCAN": {"nearest_site_of_the_clean_cell_A": 1.43, "guest_to_neighbours_A": {"Al": [1.79, 1.8], "Rh": [2.11, 2.12, 2.24, 2.43]}, "guest_Voronoi_volume_A3": 8.9, "largest_move_of_the_host_A": 0.36, "guest_Bader_charge_e": -1.78, "segregation_energy_eV": -0.55}}, {"form": "interstitial, 3.1 Å from the plane", "such_places_per_nm2": 18.41, "r²SCAN": {"nearest_site_of_the_clean_cell_A": 1.49, "guest_to_neighbours_A": {"Al": [1.78, 1.79], "Rh": [2.14, 2.18, 2.19, 2.2]}, "guest_Voronoi_volume_A3": 8.5, "largest_move_of_the_host_A": 0.31, "guest_Bader_charge_e": -1.77, "segregation_energy_eV": -0.2}}], "lowest_form": {"segregation_energy_eV": {"r²SCAN": -2.07, "PBEsol": -1.99, "RPBE": -1.83}, "agreement": "The methods agree on the sign. In r²SCAN, PBEsol and RPBE the boundary binds the guest. They span 0.24 eV, or 12% of the largest."}, "cohesion": {"method": "The cell is parted at the weakest cut that was found for the clean boundary (others may be as weak) by 13 Å of vacuum, with a dipole correction, and relaxed. The change in the work of separation is the guest's energy on the faces less that in its lowest form at the boundary (Rice and Wang's measure), so a positive one strengthens it and a negative one embrittles it. This is ideal brittle parting, with no plasticity, and it matters only as far as the guest gathers there. r²SCAN relaxed 3 of the potential's forms on the faces.", "lab_check": "Too few measurements could be compared to pass or fail our changes to cohesion in conducting compounds. r²SCAN had the right sign for 0 of 2 guests that mechanical tests find to strengthen NiAl's boundaries, or for 2 of 2 with the guest left where the cut finds it. No other compound was checked.", "with_the_guest_in_its_lowest_form_on_or_just_under_either_face": {"form": "added, 0.4 Å beyond the outermost plane of a face that ends in Al and Rh", "r²SCAN": {"guest_to_neighbours_A": {"Al": [1.91, 1.92, 1.95], "Rh": [2.19]}, "largest_move_of_the_host_A": 0.27, "guest_Bader_charge_e": -2.03, "change_in_work_function_eV": 0.11, "segregation_energy_eV": -2.65}, "change_in_work_of_separation_eV_per_guest": {"r²SCAN": -0.58, "PBEsol": -0.56, "RPBE": -0.65}, "at_this_coverage": {"r²SCAN": {"J_m2": -0.11, "percent_of_the_clean_work": -2.7}}, "agreement": "The methods agree on the sign. In r²SCAN, PBEsol and RPBE it lowers the work of separation of the boundary. They span 0.09 eV, or 14% of the largest."}, "with_the_guest_left_where_that_cut_finds_it": "the same form"}, "structure": {"about": "The lowest form at the boundary, relaxed in r²SCAN, in Å, from the guest outwards. The boundary is normal to z.", "cell": [[8.425, 5.159, 0.0], [-8.425, 5.159, 0.0], [0.0, 0.0, 29.547]], "atoms": "N 0.00 0.00 0.00; Al 1.84 0.41 0.00; Al -0.45 -1.32 1.33; Al -0.45 -1.32 -1.33; Rh -0.42 1.39 -1.47; Rh -0.42 1.39 1.47; Al -2.60 0.46 0.00; Rh 1.83 -2.25 0.00; Rh 1.68 -0.38 2.57; Rh 1.69 -0.38 -2.57; Rh -2.62 -2.15 0.00; Rh 1.69 3.03 0.00; Rh -2.52 -0.38 2.51; Rh -2.52 -0.38 -2.51; Al 1.70 2.22 2.51; Al 1.70 2.22 -2.51; Al -0.42 0.49 3.77; Al -0.42 0.49 -3.77; Rh -2.56 3.05 0.00; Rh -0.42 -3.82 1.38; Rh -0.42 -3.82 -1.38; Al -0.43 3.90 -1.35; Al -0.43 3.90 1.35; Al -2.53 2.22 -2.50; Al -2.53 2.22 2.50; Al 1.69 -2.94 2.48; Al 1.69 -2.94 -2.48; Al 3.79 -1.27 1.35; Al 3.79 -1.27 -1.35; Rh 3.79 1.33 1.39; Rh 3.79 1.33 -1.39; Rh -0.42 -2.08 3.78; Rh -0.42 -2.08 -3.78; Al -2.53 -2.95 -2.48; Al -2.53 -2.95 2.48; Rh -0.43 3.09 -3.79; Rh -0.43 3.09 3.79; Al -4.64 -1.26 1.35; Al -4.64 -1.26 -1.35; Rh -4.62 1.33 -1.39; Rh -4.62 1.33 1.39; Al 3.79 0.49 3.75; Al 3.79 0.49 -3.75; Al 1.69 -1.22 4.96; Al 1.69 -1.22 -4.96; Rh 1.68 1.37 -4.98; Rh 1.68 1.37 4.98; Al -2.53 -1.22 -4.95; Al -2.53 -1.22 4.95; Rh -2.53 1.36 4.97; Rh -2.53 1.36 -4.97; Rh 3.80 -2.09 -3.79; Rh 3.80 -2.09 3.79; Al 5.91 0.46 0.00; Al -4.63 0.49 3.74; Al -4.63 0.49 -3.74; Al -0.42 -4.66 3.73; Al -0.42 -4.66 -3.73; Rh -0.42 -0.35 6.19; Rh -0.42 -0.35 -6.19; Rh -4.63 -2.08 -3.79; Rh -4.63 -2.08 3.79; Rh 5.89 -0.38 2.52; Rh 5.89 -0.38 -2.52; Rh 1.68 -3.80 4.96; Rh 1.68 -3.80 -4.96; Al 1.68 3.94 4.96; Al 1.68 3.94 -4.96; Al -0.42 2.23 6.18; Al -0.42 2.23 -6.18; Al -6.73 0.43 0.00; Al -0.42 -2.94 6.18; Al -0.42 -2.94 -6.18; Rh -6.74 -0.38 -2.52; Rh -6.74 -0.38 2.52; Rh 3.79 -0.35 6.19; Rh 3.79 -0.35 -6.19; Al 3.79 2.22 6.19; Al 3.79 2.22 -6.19; Al 1.68 0.51 7.40; Al 1.68 0.51 -7.40; Rh -4.64 -0.35 -6.18; Rh -4.64 -0.35 6.18; Al 5.90 -1.22 4.96; Al 5.90 -1.22 -4.96; Rh 5.90 1.36 4.96; Rh 5.90 1.36 -4.96; Al -2.53 0.51 7.40; Al -2.53 0.51 -7.40; Rh -0.42 4.81 6.18; Rh -0.42 4.81 -6.18; Rh 1.68 -2.07 7.40; Rh 1.68 -2.07 -7.40; Al -4.64 2.22 -6.18; Al -4.64 2.22 6.18; Rh -2.53 -2.07 7.39; Rh -2.53 -2.07 -7.39; Rh 1.68 3.09 7.40; Rh 1.68 3.09 -7.40; Rh -2.53 3.09 7.40; Rh -2.53 3.09 -7.40; Al -0.43 -1.20 8.61; Al -0.43 -1.20 -8.61; Rh -0.43 1.37 8.60; Rh -0.43 1.37 -8.61; Rh -0.42 -3.79 8.60; Rh -0.42 -3.79 -8.60; Al 5.90 0.51 7.39; Al 5.90 0.51 -7.39; Al 3.79 -1.20 8.61; Al 3.79 -1.20 -8.61; Al -0.42 3.96 8.60; Al -0.42 3.96 -8.60; Rh 3.79 1.37 8.60; Rh 3.79 1.37 -8.61; Al -4.64 -1.20 8.60; Al -4.64 -1.20 -8.61; Rh -4.64 1.37 8.60; Rh -4.64 1.37 -8.60; Rh 1.68 -0.34 9.82; Rh 1.68 -0.34 -9.82; Al -6.74 0.51 7.39; Al -6.74 0.51 -7.39; Rh -2.53 -0.34 9.82; Rh -2.53 -0.34 -9.82; Al 1.68 2.24 9.83; Al 1.68 2.24 -9.83; Al 1.68 -2.92 9.83; Al 1.68 -2.92 -9.83; Al -2.53 2.23 9.83; Al -2.53 2.23 -9.83; Al -2.53 -2.92 9.83; Al -2.53 -2.92 -9.83; Al -0.43 0.52 11.05; Al -0.43 0.53 -11.05; Rh -0.43 -2.06 11.00; Rh -0.43 -2.06 -11.00; Rh -0.43 3.10 11.00; Rh -0.43 3.10 -11.00; Rh 5.89 -0.34 9.82; Rh 5.89 -0.34 -9.82; Al 3.79 0.53 -11.05; Al 3.79 0.53 11.05; Rh 3.79 -2.06 11.00; Rh 3.79 -2.06 -11.00; Rh -6.74 -0.34 9.82; Rh -6.74 -0.34 -9.82; Al -0.43 -4.63 11.05; Al -0.43 -4.63 -11.05; Al -4.64 0.53 11.05; Al -4.64 0.53 -11.05; Rh -4.64 -2.06 11.00; Rh -4.64 -2.06 -11.00; Rh 1.68 1.40 12.27; Rh 1.68 1.40 -12.27; Al 1.68 -1.19 12.30; Al 1.68 -1.19 -12.30; Rh -2.53 1.40 12.27; Rh -2.53 1.40 -12.27; Al -2.53 -1.19 -12.29; Al -2.53 -1.19 12.30; Rh 1.68 -3.76 12.27; Rh 1.68 -3.76 -12.27; Al 1.68 3.97 12.29; Al 1.68 3.97 -12.29; Rh -0.43 -0.32 -13.40; Rh -0.43 -0.32 13.40; Al -0.43 2.28 13.43; Al -0.43 2.28 -13.43; Rh 5.89 1.40 12.27; Rh 5.89 1.40 -12.27; Al 5.89 -1.19 -12.30; Al 5.89 -1.19 12.30; Al -0.43 -2.88 13.43; Al -0.43 -2.88 -13.43; Rh 3.78 -0.32 -13.40; Rh 3.78 -0.32 13.40; Al 3.78 2.28 13.43; Al 3.78 2.28 -13.43; Rh -4.64 -0.32 -13.40; Rh -4.64 -0.32 13.40; Rh -0.43 4.84 -13.40; Rh -0.43 4.84 13.40; Al -4.64 2.28 13.43; Al -4.64 2.28 -13.43; Al 1.68 0.55 14.77; Al -2.53 0.55 14.77; Rh 1.68 -2.02 14.77; Rh -2.53 -2.02 14.77; Rh 1.68 3.14 14.77; Rh -2.53 3.14 14.77; Al 5.89 0.55 14.77; Al -6.75 0.55 14.77"}, "run_times": ["relaxations with the learned potential PET-MAD, which propose the guest's sites, 3 runs (128 to 192 atoms): 101 to 281 s each on 16 vCPUs (AMD EPYC, Intel Xeon).", "r²SCAN relaxation, 7 runs (128 to 129 atoms): 116 to 583 s each on 8 vCPUs (AMD EPYC, Intel Xeon).", "r²SCAN single point, with a search for lower electronic states, in the DFT code, 7 runs (128 to 193 atoms): 575 to 1,385 s each on 16 vCPUs (AMD EPYC, Intel Xeon).", "r²SCAN single point, with a search for lower electronic states, in the DFT code, 4 runs (129 to 193 atoms): 34 to 83 s each on one H200.", "PBEsol stresses of the perfect crystal, for its lattice, in the DFT code (2 atoms): 10 s on 16 vCPUs (AMD EPYC).", "PBEsol single point, with a search for lower electronic states, in the DFT code, 5 runs (128 to 193 atoms): 19 to 44 s each on one H200.", "RPBE stresses of the perfect crystal, for its lattice, in the DFT code (2 atoms): 8 s on 16 vCPUs (AMD EPYC).", "RPBE single point, with a search for lower electronic states, in the DFT code, 5 runs (128 to 193 atoms): 23 to 43 s each on one H200.", "r²SCAN relaxation, 9 runs (192 to 193 atoms): 140 to 578 s each on 16 vCPUs (AMD EPYC, Intel Xeon).", "PBEsol single point, with a search for lower electronic states, in the DFT code (193 atoms): 553 s on 16 vCPUs (AMD EPYC).", "RPBE single point, with a search for lower electronic states, in the DFT code (193 atoms): 560 s on 16 vCPUs (AMD EPYC).", "r²SCAN relaxation, 4 runs (192 to 193 atoms): 17 to 32 s each on one H200."]}